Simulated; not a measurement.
{"reaction": "Sb(OH)2 → Sb(OH) + OH", "what": "Loss of OH from dihydroxoantimony as a radical, in the gas", "ligands": {"OH": "hydroxo"}, "about": "Each species is calculated as one uncharged molecule in vacuum, in its lowest form found, whatever its form in a real solid, liquid or vapour. Molecules are chosen to fill series, and some have never been made.", "series": ["Loss of OH from M(OH)2 as a radical, in the gas", "Loss of X from SbX2 as a radical, in the gas", "Loss of OH from Sb(OH)ₙ as a radical, in the gas"], "method": {"program": "The DFT code, in Gaussian basis sets, with all electrons and scalar relativity (X2C).", "structures": "Shapes, conformers and spins were searched with the learned potential OrbMol-v2. The lowest few of each spin were then relaxed in PBE0-D3(BJ), which also gave the harmonic vibrations. That used x2c-TZVPPall on C and H, and the energies' basis on other atoms.", "energies": "Single points on those structures, each with a search for lower electronic states, in x2c-TZVPPall (quadruple zeta from K on) with added diffuse functions, and with no counterpoise correction. Open shells are unrestricted, and so is a singlet where that lowers it. Each species has the spin that is lowest in ωB97M-V, which is the main method. ωB97M(2) is a double hybrid.", "CCSD(T)": "On restricted Hartree–Fock orbitals, in x2c-TZVPPall, plus MP2's change on going to x2c-QZVPPall with added diffuse functions. Hf to Hg instead have cc-pwCVTZ-PP and cc-pwCVQZ-PP, with core potentials. The valence is correlated, with any shells just under it, and the rest is frozen. It isn't extrapolated to a complete basis.", "thermal_terms": "An ideal gas at 1 bar, of rigid rotors with PBE0-D3(BJ)'s unscaled harmonic vibrations. The entropy of modes under about 100 cm⁻¹ is damped by Grimme's formula. Only one conformer counts, so entropies and free energies of floppy molecules are rough. All the methods share these terms, and the spin–orbit shift.", "charges_and_bond_orders": "Intrinsic charges and spin populations come from the DFT code's own form of intrinsic atomic orbitals, and bond orders are Wiberg–Mayer indices in similar orbitals.", "spin_orbit_coupling": "Its shift is that of self-consistent two-component PBE0, in a triple-zeta basis with spin–orbit core potentials on heavy atoms. A light degenerate radical has its first-order lowering instead, and a free F, Cl or Br atom has its hydride's shift plus that lowering (an atom's from the DFT code's built-in PBE atom)."}, "check_against_measurements": "This reaction counts as unchecked, as the check had too few cases like it. On 36 measured main-group bond enthalpies (nearly all to H, halogens or alkyls, and none of them to Ga or In), ωB97M-V is off by a mean of 10 kJ/mol (3.1%), and passes the marks that were set beforehand.", "check_of_the_search": "Of 139 random reactions that were searched again, with 2.5 times the effort and other random starts, 0 of 263 species and 2 of 32 saddles came out over 4 kJ/mol lower. The largest fall in a barrier was 41 kJ/mol (13%). The reaction enthalpies moved by a mean of 0.1 kJ/mol (0.04%). That leaves out 1 whose repeat hadn't ended.", "products_less_reactants": {"enthalpy_at_298_K_kJ_per_mol": {"ωB97M-V": 333.4, "PBE0-D3(BJ)": 325.3, "r²SCAN-D4": 327.6, "ωB97M(2)": 337.4, "CCSD(T)": 327.8}, "agreement": "The 5 values agree on its sign. They span 12 kJ/mol, or 4% of ωB97M-V's.", "its_parts_kJ_per_mol": {"ωB97M-V electronic energy": 347.3, "spin–orbit shift": -5.2, "PBE0-D3(BJ) zero-point energy": -12.4, "heating to 298 K": 3.7}, "PBE0-D3(BJ)_entropy_at_298_K_J_per_mol_K": 127, "ωB97M-V_Gibbs_energy_at_1_bar_kJ_per_mol": {"298 K": 296, "500 K": 269, "700 K": 243}, "D3(BJ)_dispersion's_part_of_PBE0's_value_kJ_per_mol": 3.3}, "the_broken_bond_in_PBE0-D3(BJ)": {"ligand": "OH", "distances_Å": {"Sb–O": 1.963}, "bond_order": 0.82, "relaxed_force_constant_N_per_m": 299, "ligand's_intrinsic_charge_e": -0.48, "ligand's_Bader_charge_e": -0.63, "electronic_energy_to_part_the_unrelaxed_fragments_kJ_per_mol": 339, "their_relaxation_afterwards_kJ_per_mol": {"the rest": 0, "the ligand": 0}}, "ceilings_on_the_rate": {"method": "A rough ceiling, as no path was searched: the equilibrium constant, times the rate at which the two products would rejoin if every collision of hard spheres 5 Å across did so, and at most kT/h. A barrier to rejoining, a change of spin or the need to line up makes the real rate lower, perhaps by powers of ten. It's the forward rate alone, in the high-pressure limit, so a small molecule at a reactor's pressure can be far slower, and a surface far faster. The rates aren't checked against measurements, and an error of 10 kJ/mol changes one 8-fold at 300 °C. The methods share their entropies, whose error can be tenfold too, and isn't in the spread.", "200 °C": {"log10_of_the_rate_per_s": {"ωB97M-V": -20.1, "PBE0-D3(BJ)": -19.2, "r²SCAN-D4": -19.4, "ωB97M(2)": -20.5, "CCSD(T)": -19.5}, "spread_across_methods_in_powers_of_ten": 1.3, "in_ωB97M-V": {"set_by": "the products' parting", "ΔH_kJ_per_mol": 333, "log10_of_the_prefactor_of_exp(−ΔH/RT)_per_s": 16.7}}, "300 °C": {"log10_of_the_rate_per_s": {"ωB97M-V": -13.7, "PBE0-D3(BJ)": -12.9, "r²SCAN-D4": -13.1, "ωB97M(2)": -14.0, "CCSD(T)": -13.2}, "spread_across_methods_in_powers_of_ten": 1.1, "in_ωB97M-V": {"set_by": "the products' parting", "ΔH_kJ_per_mol": 332, "log10_of_the_prefactor_of_exp(−ΔH/RT)_per_s": 16.6}}, "400 °C": {"log10_of_the_rate_per_s": {"ωB97M-V": -9.2, "PBE0-D3(BJ)": -8.5, "r²SCAN-D4": -8.7, "ωB97M(2)": -9.5, "CCSD(T)": -8.7}, "spread_across_methods_in_powers_of_ten": 0.9, "in_ωB97M-V": {"set_by": "the products' parting", "ΔH_kJ_per_mol": 331, "log10_of_the_prefactor_of_exp(−ΔH/RT)_per_s": 16.5}}}, "species": [{"species": "Sb(OH)2", "name": "dihydroxoantimony", "formula": "H2O2Sb", "spin": "doublet", "⟨S²⟩_in_ωB97M-V": 0.754, "starts_relaxed": {"by the learned potential": 32, "by DFT, until clearly higher": 3}, "in_PBE0-D3(BJ)": {"bonds_to_the_centre": [{"ligand": "OH", "count": 2, "distances_Å": {"Sb–O": 1.963}, "bond_order": 0.82, "relaxed_force_constant_N_per_m": 299, "ligand's_intrinsic_charge_e": -0.48}], "angles_degrees": {"O–Sb–O": [97]}, "centre's_charge_e": {"intrinsic": 0.96, "Bader": 1.26}, "centre's_intrinsic_spin_population": 0.92, "dipole_moment_D": 0.24, "highest_filled_level_eV": -5.68, "orbital_gap_eV": 3.16, "zero_point_energy_kJ_per_mol": 66.7, "entropy_at_298_K_J_per_mol_K": 320, "strongest_harmonic_infrared_bands_[cm⁻¹,km/mol]": [[303, 84], [600, 137], [625, 88], [819, 77], [3876, 156]], "atoms_Å": "Sb 0.000 0.000 0.000; O -0.750 0.983 -1.525; H -0.471 1.901 -1.557; O -0.694 1.164 1.419; H -1.619 1.390 1.294"}}, {"species": "Sb(OH)", "name": "hydroxoantimony", "formula": "HOSb", "spin": "triplet", "⟨S²⟩_in_ωB97M-V": 2.005, "spins_tried": ["singlet", "triplet"], "starts_relaxed": {"by the learned potential": 18, "by DFT, until clearly higher": 6}, "in_PBE0-D3(BJ)": {"bonds_to_the_centre": [{"ligand": "OH", "count": 1, "distances_Å": {"Sb–O": 1.969}, "bond_order": 0.92, "relaxed_force_constant_N_per_m": 315, "ligand's_intrinsic_charge_e": -0.45}], "centre's_charge_e": {"intrinsic": 0.45, "Bader": 0.61}, "centre's_intrinsic_spin_population": 1.9, "dipole_moment_D": 1.43, "highest_filled_level_eV": -5.84, "orbital_gap_eV": 3.2, "zero_point_energy_kJ_per_mol": 31.8, "entropy_at_298_K_J_per_mol_K": 263, "strongest_harmonic_infrared_bands_[cm⁻¹,km/mol]": [[611, 107], [821, 51], [3891, 101]], "atoms_Å": "Sb 0.000 0.000 0.000; O -0.578 0.881 -1.663; H -0.448 1.831 -1.653"}}, {"species": "OH", "name": "hydroxyl radical", "formula": "HO", "smiles": "[OH]", "spin": "doublet", "⟨S²⟩_in_ωB97M-V": 0.753}], "run_times": ["search over shapes, conformers and spins, with the learned potential OrbMol-v2, 3 runs (2 to 5 atoms): 14 to 34 s each on 4 vCPUs (AMD EPYC, Intel Xeon).", "PBE0-D3(BJ) relaxations and vibrations, in the DFT code, 3 runs (2 to 5 atoms): 5 to 197 s each on 4 vCPUs (AMD EPYC).", "single points in four functionals, with PBE0's charges and bond orders, in the DFT code, 3 runs (2 to 5 atoms): 8 to 65 s each on 4 vCPUs (AMD EPYC).", "PBE0 single points without and with spin–orbit coupling, in the DFT code, 3 runs (2 to 5 atoms): 4 to 24 s each on 4 vCPUs (AMD EPYC).", "CCSD(T) in a triple-zeta basis, and MP2 in a quadruple-zeta one, in the DFT code (5 atoms): 37 s on 8 vCPUs (AMD EPYC).", "CCSD(T) in a triple-zeta basis, and MP2 in a quadruple-zeta one, in the DFT code, 2 runs (2 to 3 atoms): 3 to 18 s each on 4 vCPUs (AMD EPYC).", "PBE0-D3(BJ) single points of the two unrelaxed fragments, in the DFT code (3 atoms): 7 s on 4 vCPUs (AMD EPYC)."]}